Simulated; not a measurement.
{"property": "binding energies and charge levels of a defect pair", "host": "4H-SiC", "formula": "SiC", "space_group": "P6_3mc", "defect": "C on a site of Si next to Ti on a site of Si", "symbol": "C_Si–Ti_Si", "method": "The defects' values and the gaps are calculated by DFT, and not measured. The main ones are the hybrid HSE06's, with r²SCAN's beside them where those were obtained. The program is the DFT code, a plane-wave PAW code, at 420 eV, with one mean-value k-point in each supercell. In every functional the cell is held at r²SCAN's lattice, and the host's sites and the distances between them are r²SCAN's. At each charge r²SCAN relaxed many starts in the small cell (sites, bonds made or broken, spins and random moves), and the best of those in the main cell. HSE06 then relaxed the best few at the charges that might be stable, with further starts where a carrier might settle on one atom. In the main cell the lowest states' energies add r²SCAN's change from that k-point to a 2×2×2 mesh. Charged cells have Kumagai and Oba's correction (Phys. Rev. B 89, 195205), by our own code, with the static permittivity. Band edges are the perfect crystal's in the same functional, a hybrid's from a coarse mesh plus r²SCAN's change to a fine one, and they aren't shifted to the measured gap. As a check of the size, r²SCAN's lowest structures were relaxed again in the large cell. There is no spin–orbit coupling, dispersion term or vibrational energy. Each run's spin is collinear and fixed. Open shells with no net spin were tried only on dangling bonds in a covalent crystal, or where some moments had turned over by themselves. Holes on separate anions were mostly tried only with parallel spins, so their net spin is undecided.", "known_error": "Against 60 measured levels of pairs, most of them in Si and none a deep one in an oxide, this method's HSE06 missed by 0.09 eV on average and by at most 0.42, so close levels or spins may be in the wrong order, and 14 of the 60 came out metastable or at or beyond a band's edge. Against 18 measured binding energies HSE06 missed by 0.21 eV on average and by at most 0.74, nearly always binding too strongly. Other functionals' values weren't checked against measurements. Levels in wide-gap oxides and nitrides are probably less sure, since they move with the share of exact exchange. The large cell moved about 95% of r²SCAN's levels and bindings by 0.09 eV or less, though it tends to move a layered host's further. Searching 61 defects again, with three times the random moves, found a lower state in HSE06 for 5 of them, by 0.2 to 0.5 eV, and at 7 of 183 stable charges.", "definitions": "The two parts are nearest neighbours of their kinds of site, and an interstitial lies beside its partner or on an atom beside it. A binding energy is the separate parts' energy less the pair's, so it's positive where they attract. At a fixed charge the parts share it in the cheapest way that their counted states allow, which may leave a hole (h⁺) or an electron (e⁻) to the crystal. At a given Fermi level each has its own stable charge, and electrons come and go at that level. A neutral defect is the lowest of its neutral state and its charged ones with their carriers given to the crystal, at the band's edge or self-trapped. Each charge has the lowest sites, shape and spin that were found for it, so a level may join states on unlike sites. Levels are thermodynamic. Stable charges, structures and unlabelled values are HSE06's. A level at or just beyond an edge is of a localised state, and may lie inside the real gap, above all where HSE06's is too narrow. Another functional's values are for the same charges, from its own valence band, and may lie outside its own gap. They're left out where no such state was obtained in it, or its lowest isn't counted. A state isn't counted if a carrier has over 30% of its weight spread on the far half of the atoms, so shallow, hydrogen-like levels are missing, and such a donor or acceptor shows as charged across the gap. Nor is one in which the host breaks down at an extreme charge, by joining its anions with more holes than the parts bring or by further atoms leaving their sites, though most that have a milder charge's shape do count, as do most pairs with v_O at +2. Such states weren't searched in full. A state's energy is its cell's less the perfect cell's, with its electrons exchanged at the valence band's top and no reservoir for its atoms. Its nearest atoms are in Å from its middle. An atom's moment is the spin in its share of the cell, which can be a neighbour's dangling bond's. A small v is a vacancy.", "notes_with_values_in_HSE06_unless_they_name_another_method": [], "band_gap_eV": {"HSE06": 3.14, "r2SCAN": 2.6}, "binding_energies": {"at_fixed_charge": [{"reaction": "C_Si(0) + Ti_Si(0) → C_Si–Ti_Si(0)", "binding_eV": {"HSE06": 0.08, "r2SCAN": 0.08, "r2SCAN_in_the_large_cell": 0.07}}, {"reaction": "C_Si(0) + Ti_Si(-1) → C_Si–Ti_Si(-1)", "binding_eV": {"HSE06": 0.26, "r2SCAN": 0.29, "r2SCAN_in_the_large_cell": 0.27}}], "by_fermi_level_in_HSE06": [{"fermi_level": "the valence band's top", "reaction": "C_Si(0) + Ti_Si(0) → C_Si–Ti_Si(0)", "binding_eV": {"HSE06": 0.08}}, {"fermi_level": "mid-gap", "reaction": "C_Si(0) + Ti_Si(0) → C_Si–Ti_Si(0)", "binding_eV": {"HSE06": 0.08}}, {"fermi_level": "the conduction band's bottom", "reaction": "C_Si(0) + Ti_Si(-1) → C_Si–Ti_Si(-1)", "binding_eV": {"HSE06": 0.26}}], "between_neutral_defects_in_HSE06": {"binding_eV": {"HSE06": 0.08}, "with_their_carriers_in_the_crystal": []}}, "stable_charges_in_HSE06": [0, -1], "charge_transition_levels": [{"transition": "(0/-1)", "above_valence_band_eV": {"HSE06": 2.83, "r2SCAN": 2.54, "r2SCAN_in_the_large_cell": 2.52}, "below_conduction_band_in_HSE06_eV": 0.31}], "parts_alone": {"C_Si": {"stable_charges_in_HSE06": [0], "charge_transition_levels": []}, "Ti_Si": {"stable_charges_in_HSE06": [0, -1], "charge_transition_levels": [{"transition": "(0/-1)", "above_valence_band_eV": {"HSE06": 3.02, "r2SCAN": 2.75, "r2SCAN_in_the_large_cell": 2.72}, "below_conduction_band_in_HSE06_eV": 0.12}]}}, "states": [{"method": "HSE06, with r²SCAN's change to the finer mesh in its energy", "charge": 2, "stable_for_fermi_levels_eV": null, "net_spin_μB": 0, "structure": "One C lies on a 4-fold site of Si, with 4 C at 1.54 to 1.61 Å. One Ti lies on a 4-fold site of Si, with 4 C at 1.97 to 2.30 Å. Those two atoms are 2.93 Å apart. Of the host's other atoms, these have drawn together: C–C from 3.08 to 1.62 Å. Of the host's other atoms, these have drawn apart: C–Si from 1.88 to 2.93 Å.", "energy_eV": {"HSE06": -1472.224}, "of_which_Kumagai_Oba_correction_eV": 0.634}, {"method": "HSE06, with r²SCAN's change to the finer mesh in its energy", "charge": 1, "stable_for_fermi_levels_eV": null, "net_spin_μB": 1, "structure": "One C lies on a 4-fold site of Si, with 4 C at 1.57 to 1.67 Å. One Ti lies on a 4-fold site of Si, with 4 C at 1.97 to 2.14 Å. Those two atoms are 3.08 Å apart. Its largest moments, in μB, are 0.50 on C and 0.15 on Ti.", "energy_eV": {"HSE06": -1472.363}, "of_which_Kumagai_Oba_correction_eV": 0.167}, {"method": "HSE06, with r²SCAN's change to the finer mesh in its energy", "charge": 0, "stable_for_fermi_levels_eV": [0.0, 2.83], "net_spin_μB": 0, "structure": "One C lies on a 4-fold site of Si, with 4 C at 1.62 to 1.67 Å. One Ti lies on a 4-fold site of Si, with 4 C at 1.98 to 2.04 Å. Those two atoms are 3.08 Å apart.", "energy_eV": {"HSE06": -1472.585}, "of_which_Kumagai_Oba_correction_eV": 0, "nearest_atoms": ["C -1.54 0.00 0.04", "Ti 1.54 0.00 -0.04", "C -0.26 0.81 -0.54", "C -2.89 0.78 -0.51", "C -1.51 0.00 1.71", "C -1.50 -1.58 -0.52", "C 1.60 -1.90 -0.62", "C 3.22 0.93 -0.62", "C 1.59 -0.01 1.98"]}, {"method": "HSE06, with r²SCAN's change to the finer mesh in its energy", "charge": -1, "stable_for_fermi_levels_eV": [2.83, 3.14], "net_spin_μB": 1, "structure": "One C lies on a 4-fold site of Si, with 4 C at 1.60 to 1.68 Å. One Ti lies on a 4-fold site of Si, with 4 C at 2.05 to 2.10 Å. Those two atoms are 3.10 Å apart. Its largest moments, in μB, are 0.78 on Ti.", "energy_eV": {"HSE06": -1469.753}, "of_which_Kumagai_Oba_correction_eV": 0.162, "nearest_atoms": ["C -1.55 -0.01 0.06", "Ti 1.55 0.01 -0.06", "C -0.30 0.80 -0.52", "C -2.90 0.76 -0.48", "C -1.50 -0.02 1.74", "C -1.50 -1.60 -0.49", "C 1.61 -1.96 -0.62", "C 3.30 0.94 -0.61", "C 1.60 -0.01 2.03"], "next_state_found": {"method": "HSE06", "higher_by_eV": {"HSE06": 0.8}, "net_spin_μB": 1, "structure": "One C lies 0.46 Å from a 4-fold site of Si, with 3 C at 1.51 to 1.59 Å and 1 Ti at 2.66 Å. One Ti lies on a 4-fold site of Si, with 5 C at 2.00 to 2.66 Å. Those two atoms are 2.66 Å apart. Its largest moments, in μB, are 0.33 on C, 0.26 on Ti and 0.10 on C."}}, {"method": "HSE06, with r²SCAN's change to the finer mesh in its energy", "charge": -2, "stable_for_fermi_levels_eV": null, "net_spin_μB": 0, "structure": "One C lies 0.77 Å from a 4-fold site of Si, with 3 C at 1.53 to 1.63 Å and 1 Ti at 2.29 Å. One Ti lies on a 4-fold site of Si, with 5 C at 2.00 to 2.29 Å. Those two atoms are 2.29 Å apart.", "energy_eV": {"HSE06": -1466.283}, "of_which_Kumagai_Oba_correction_eV": 0.638}, {"method": "HSE06, with r²SCAN's change to the finer mesh in its energy", "charge": -3, "stable_for_fermi_levels_eV": null, "net_spin_μB": 1, "structure": "One C lies 0.76 Å from a 4-fold site of Si, with 3 C at 1.54 to 1.63 Å and 1 Ti at 2.27 Å. One Ti lies on a 4-fold site of Si, with 5 C at 2.02 to 2.27 Å. Those two atoms are 2.27 Å apart. Its largest moments, in μB, are 0.61 on Ti.", "energy_eV": {"HSE06": -1462.33}, "of_which_Kumagai_Oba_correction_eV": 1.401}], "search": {"charges_tried": [-4, -3, -2, -1, 0, 1, 2, 3, 4], "r2SCAN_relaxations_in_the_small_cell": 482, "r2SCAN_relaxations_in_the_main_cell": 33, "HSE06_relaxations": 18}, "host_crystal": {"lattice": "relaxed in r²SCAN", "primitive_cell_Å": ["3.0775 0.0000 0.0000", "-1.5388 2.6652 0.0000", "0.0000 0.0000 10.0765"], "atoms_Å": ["Si 0.0000 0.0000 10.0762", "Si 0.0000 0.0000 5.0380", "Si 0.0000 1.7768 2.5194", "Si 1.5388 0.8884 7.5577", "C 0.0000 0.0000 1.8885", "C 0.0000 0.0000 6.9268", "C 0.0000 1.7768 4.4143", "C 1.5388 0.8884 9.4526"], "static_permittivity_in_r2SCAN_xx_yy_zz": [9.7, 9.7, 10.4], "supercells": {"small": {"atoms": 96, "nearest_image_Å": 10.7}, "main": {"atoms": 160, "nearest_image_Å": 12.3, "matrix": [[0, 4, 0], [2, -1, -1], [-5, -2, 0]], "k_point": [0.188, 0.145, 0.25]}, "large": {"atoms": 320, "nearest_image_Å": 15.9}}}, "run_times": ["search of many r²SCAN relaxations, four at a time, in the small cell, 11 runs (96 atoms): 690 to 1,795 s each on 16 vCPUs (AMD EPYC, Intel Xeon).", "r²SCAN relaxation, in the main cell, 34 runs: 25 to 215 s each on 8 vCPUs (AMD EPYC, Intel Xeon).", "HSE06 band edges, in the primitive cell (8 atoms): 8 s on 32 vCPUs (AMD EPYC).", "r²SCAN band edges, in the primitive cell, 2 runs (8 atoms): 6 to 10 s each on 32 vCPUs (AMD EPYC).", "HSE06 relaxation, in the main cell, 19 runs: 5 to 16 s each on one H100.", "r²SCAN single point, in the main cell on 2×2×2 k-points, 22 runs: 35 to 114 s each on 16 vCPUs (AMD EPYC, Intel Xeon).", "r²SCAN single point, in the main cell, 9 runs: 21 to 65 s each on 8 vCPUs (AMD EPYC).", "r²SCAN relaxation, in the large cell: 31 s on 32 vCPUs (AMD EPYC).", "r²SCAN relaxation, in the large cell, 3 runs: 4 to 7 s each on one H100."]}